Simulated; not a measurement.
{"formula": "CaTi2O(PO4)2", "space_group": "Pnma", "property": "orbital make-up of the electronic states", "method": {"name": "r²SCAN+U (U = 1.4 eV on Ti), with Löwdin's projections of the states", "program": "our DFT code", "known_error": "In our tests on eleven compounds of Cr to Ni, VASP's U, which acts on other orbitals than our DFT code's, gave the d states 1 to 9 points more of the valence edge, in one made the lowest empty state another band's, and moved the d states' centre up by up to 0.4 eV and the anion's p down by up to 0.6 in the five where those were compared, while another choice of orbitals often changes a share by 10 to 60% of itself."}, "notes": ["Our DFT code projects the states on free atoms' orbitals, made orthogonal by Löwdin's method, and our own script averages over energy, so counts and shares are approximate.", "A shell's centre is the mean energy of the middle 80% of its filled states, over all its element's atoms, and its marks are the means around their 10% and 90% points. Its count includes its share of the bonds, so a formally empty shell has one too.", "What a shell has below the lowest energy that is counted, as in the 2s bands of N, O and F, is left out, so its count can be short.", "Energies are from the valence-band top, and states are counted down to −12 eV. A shell may have gaps between its marks, so its centre is a mean and needn't be a level. Weight in a distant band can pull a mark far out, and the centre too.", "The U lowers the filled states of the shell that it acts on and raises the empty ones, so these figures depend on its size.", "The shares of the highest filled and the lowest empty state are means over any states that are degenerate with them. Those within 0.3 eV can differ, since a flatter band nearby can outweigh that state.", "The rest of the states lies in shells that aren't named, such as most elements' outer s, or in no orbital, as between the atoms. Most metals' empty p shells aren't projected on, so their neighbours' counts and shares take in part of that weight.", "The empty d shell of Ca is projected on for the shares, and not for the counts.", "The d shell of Ca is wide enough to take in part of the neighbours' states, so its weight in the filled states can be too high.", "The remaining notes are on the crystal's structure and ground state.", "r²SCAN+U can choose the wrong magnetic order, or give one to a crystal that really has none.", "A U can give moments to a compound with one d electron that really has none, as it does the metal SrVO₃, and VO₂, whose ions really pair."], "caution": "The crystal's structure or ground state is in some doubt; see the notes after the results.", "structure": {"cell": {"a": 14.327, "b": 6.551, "c": 7.379}, "sites": [["Ca", "4c", 0.2192, 0.25, 0.1071], ["Ti", "4a", 0, 0, 0], ["Ti", "4c", 0.12, 0.25, 0.6516], ["P", "4c", 0.3113, 0.25, 0.6203], ["P", "4c", 0.4296, 0.25, 0.1377], ["O", "4c", 0.007, 0.25, 0.499], ["O", "4c", 0.065, 0.25, 0.8845], ["O", "4c", 0.24, 0.25, 0.464], ["O", "4c", 0.2524, 0.25, 0.7937], ["O", "4c", 0.4756, 0.25, 0.3301], ["O", "8d", 0.1268, 0.5565, 0.1144], ["O", "8d", 0.1356, 0.5647, 0.6258]], "relaxed_in": "r²SCAN+U (U = 1.4 eV on Ti)", "starting_structure": "a calculated one from the Materials Project"}, "values": {"filled_shells": {"Ti 3d": {"electrons_per_atom": 2.1, "centre_eV": -3.64, "lower_mark_eV": -8.1, "upper_mark_eV": -0.2}, "P 3p": {"electrons_per_atom": 1.0, "centre_eV": -8.12, "lower_mark_eV": -8.9, "upper_mark_eV": -5.6}, "O 2p": {"electrons_per_atom": 5.1, "centre_eV": -5.71, "lower_mark_eV": -8.9, "upper_mark_eV": -3.6}}, "shares_within_0.3_eV_of_the_valence_band_top_percent": {"Ti 3d": 85, "O 2p": 12, "P 3p": 1, "the rest": 2}, "shares_within_0.3_eV_of_the_conduction_band_bottom_percent": {"Ti 3d": 90, "O 2p": 7, "P 3p": 1, "the rest": 2}, "shares_of_the_highest_filled_state_percent": {"Ti 3d": 81, "O 2p": 17, "the rest": 1}, "shares_of_the_lowest_empty_state_percent": {"Ti 3d": 94, "O 2p": 4, "the rest": 1}, "other_spins_edge_below_the_valence_band_top_eV": 3.19, "other_spins_edge_above_the_conduction_band_bottom_eV": 0.61, "top_and_bottom_have_opposite_spins": false}, "ground_state": {"method": "r²SCAN+U", "program": "our DFT code", "energy_above_hull_meV_per_atom": 0, "magnetic_order": "ferromagnetic", "kind_of_order_is_decided_in_this_method": false}, "notes_on_the_results": {"notes": ["The remaining notes are on the crystal's structure and ground state.", "The magnetic order is undecided, since the lowest states are too close to rank with confidence.", "The electrons with a U may settle in several states, and this is the lowest that a search found in this cell."]}, "run_times": {"this_property": ["Our DFT code, r²SCAN+U single point with density of states, 2 runs (56 atoms, 48 k-points, 288-point k-mesh for the density of states, spin-polarised): 10 min each on 16 vCPUs (Intel Xeon).", "Of these, the runs added for the analysis of the shells (methods run: r²SCAN+U) used 2.8 vCPU-hours.", "Of these, the runs added for the analysis of the band edges (methods run: r²SCAN+U) used 2.8 vCPU-hours.", "A calculation may also rest on runs that weren't added for it."]}}